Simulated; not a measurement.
{"formula": "Rb2Mg2HF5", "space_group": "P4/mmm", "property": "spin–orbit splittings at the band edges", "method": {"name": "r²SCAN with spin–orbit coupling", "program": "dft", "known_error": "In our tests on 11 semiconductors with no atom heavier than tellurium, r²SCAN's split-off energies were typically 5% under the measured ones (in Carrier and Wei, arXiv:cond-mat/0403409), while its gaps are usually too narrow, and its spin splittings have had only one test against measurement (Sakano et al., arXiv:1205.3005)."}, "notes": ["The bands, and so the gap, were made self-consistent with spin–orbit coupling, with no atom moved.", "The crystal has an inversion, which with time reversal keeps every level twofold, so no band's spins are split.", "The remaining notes are on the crystal's structure and ground state.", "The gap of a halide in r²SCAN is typically 25 to 35% too narrow, by our tests."], "structure": {"cell": {"a": 5.753, "c": 4.063}, "sites": [["Rb", "2e", 0, 0.5, 0.5], ["Mg", "1a", 0, 0, 0], ["Mg", "1c", 0.5, 0.5, 0], ["H", "1b", 0, 0, 0.5], ["F", "1d", 0.5, 0.5, 0.5], ["F", "4j", 0.2503, 0.2503, 0]], "relaxed_in": "r²SCAN", "starting_structure": "a calculated one, made by putting other elements into a structure from the Materials Project or the Crystallography Open Database and relaxing it with the learned potential PET-OMat"}, "values": {"r²SCAN_gap_without_the_coupling_eV": 6.69, "r²SCAN_gap_with_the_coupling_eV": 6.69, "valence_top_at": "A", "conduction_bottom_at": "Γ", "valence_spin_splitting_meV": 0, "valence_spin_splitting_coefficient_α_eV_Å": 0, "conduction_spin_splitting_meV": 0, "conduction_spin_splitting_coefficient_α_eV_Å": 0}, "ground_state": {"method": "r²SCAN", "program": "dft", "energy_above_hull_meV_per_atom": 10, "magnetic_order": "none"}, "notes_on_the_results": {"notes": ["Without the coupling, neither edge is a threefold level that lies clear of the other bands, so no split-off energy is given."]}, "run_times": {"this_property": ["r²SCAN+SOC single point with band energies (10 atoms, 72 k-points, with a search for the band edges over many further k-points): 8 s on 16 vCPUs (Intel Xeon)."]}}